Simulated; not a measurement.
{"formula": "AuSnF6", "space_group": "P-1", "property": "Mössbauer parameters", "of": {"nucleus": "119Sn"}, "method": {"name": "r²SCAN+rVV10", "program": "dft", "known_error": "In our tests its isomer shifts missed 27 measured ones by 0.12 mm/s on average, and its splittings were typically a quarter off, and too large for tin(II)."}, "notes": ["The parameters are for atoms at rest. Velocities are for the γ ray of 23.87 keV. The splitting has the sign of eQVzz, for the excited level's tabulated quadrupole moment Q of −132 mb (Stone, IAEA, INDC(NDS)-0833, 2021).", "The hyperfine field rests on the calculated magnetic order, leaves out its orbital and dipolar parts, and isn't given as a value. At Sb in Pd₂MnSb it was 15% too large (Phys. Rev. C 13, OSTI 7362589).", "The isomer shift is against CaSnO₃ or SnO₂, from the density at the nucleus by a straight line that is fitted to the measured shifts of 27 sites. How well it ranks similar crystals hasn't been tested.", "Spin–orbit coupling is left out, which can move the gradients at and beside Au and Sn. In our tests it moved some heavy elements' by next to nothing, and Bi's in Bi₂Se₃ by over half.", "The gradients are those of the magnetic state, whose order, uneven filling of the orbitals or slight distortion can give a site a gradient or an asymmetry that the structure's symmetry forbids.", "The remaining notes are on the crystal's structure and ground state.", "Without a U, the gap in r²SCAN+rVV10 of a compound with moments on an open d shell can be several times too narrow.", "With spin–orbit coupling a gap in r²SCAN+rVV10 is usually too narrow, so it needn't be nearer the real one than the gap without.", "r²SCAN+rVV10 can choose the wrong magnetic order, or give one to a crystal that really has none."], "values": {"sites": {"Sn": {"isomer_shift_mm_per_s": -0.19, "quadrupole_splitting_mm_per_s": 1.19, "Vzz_1e21_V_per_m2": -14.3, "asymmetry": 0.05, "Vzz_axis": "towards a neighbouring F", "contact_hyperfine_field_T": null}}}, "structure": {"cell": {"a": 5.107, "b": 4.966, "c": 5.602, "alpha": 69.22, "beta": 86.57, "gamma": 60.28}, "sites": [["Au", "1a", 0, 0, 0], ["Sn", "1f", 0.5, 0, 0.5], ["F", "2i", 0.1342, 0.129, 0.2741], ["F", "2i", 0.2233, 0.2114, 0.7306], ["F", "2i", 0.4745, 0.4145, 0.285]], "relaxed_in": "r²SCAN+rVV10", "starting_structure": "a calculated one from the Alexandria database"}, "ground_state": {"method": "r²SCAN+rVV10", "program": "dft", "energy_above_hull_meV_per_atom": 29, "magnetic_order": "antiferromagnetic"}, "notes_on_the_results": {"notes": ["At Sn the calculation gives a contact hyperfine field of size 3.2 T.", "By Löwdin's projections, Sn's valence shell holds 0.72 s and 1.20 p electrons, of which the p orbital along the axis of Vzz holds 0.40 electrons, and the two across it 0.40 each on average. These counts move charge from anions to cations, so they compare only between sites with like neighbours, and to about 0.03 electron. In our tests an imbalance of under 0.2 electron followed the gradient poorly. In a few test crystals an s electron was worth about +3.6 mm/s of shift, and a p electron −0.4."]}, "run_times": {"this_property": ["r²SCAN+rVV10 single point with electric field gradients (16 atoms, 189 k-points, spin-polarised): 41 s on 16 vCPUs (AMD EPYC).", "r²SCAN+rVV10 single point (16 atoms, 189 k-points, spin-polarised): 29 s on 16 vCPUs (AMD EPYC).", "Together these used 19 vCPU-minutes."]}}